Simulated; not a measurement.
{"formula": "PdGeO4", "space_group": "C2/m", "property": "point defect", "of": {"defect": "F on O's site", "site": ["O", "4i", 0.1097, 0, 0.3792]}, "method": {"name": "r²SCAN+rVV10 supercell at one k-point, searched from several starting structures in PBEsol, corrected for its size, and set against HSE06's band edges", "program": "VASP 6.6.1, with our DFT code for the band edges and the permittivity, and pydefect 0.10.1 for the correction"}, "notes": ["Charges from +1 to −1 were calculated, in a supercell of 72 atoms whose images lie 9.9 Å apart. There, at one mean-value k-point, away from Γ, VASP relaxed twelve defect structures with PBEsol, and then, with r²SCAN+rVV10, the best at each charge that the defect held. A relaxation stops, often at its first step in the second functional, once it is predicted to gain under 4 meV more in the first or 8 meV in the second, and that gain is counted. One that runs out of steps may have up to 50 meV left. The size correction (after Kumagai and Oba) uses a static permittivity of 3.7 to 14.9 by axis. Of two sites it is on the one that is lowest at a charge of +1, by 0.48 eV in PBEsol. Its other charges were started only there, and on another site its levels may differ.", "Only the nearest neighbours are listed, so longer bonds may be left out. In such a compound of Pd, HSE06's gap may be too wide as well as too narrow, and the levels' depths err with it. The edges' error also passes into the formation energies of charged states, and of those with a shallow or localised carrier.", "The remaining notes are on the crystal's structure and ground state.", "In our tests on compounds of Rh, Ir, Pd, Pt or Au with oxygen or a halogen, the gap in r²SCAN+rVV10 was typically 30 to 50% narrower than HSE06's, which may itself be too wide."], "caution": "Some of these results are doubtful; see the notes after them.", "values": {"host_band_gap_eV": 3.11, "stable_charges": [1, 0], "transition_levels": [{"charges": "+1/0", "above_valence_band_eV": 2.03, "below_conduction_band_eV": 1.08}], "formation_energy_with_fermi_level_at_valence_band_top_eV": {"+1": -1.2, "0": 0.83, "-1": 4.01}, "formation_energy_with_fermi_level_in_mid_gap_eV": 0.36, "growth_for_these_energies": {"chemical_potentials_from_elements_at_0_K_eV": {"F": -1.95, "O": -0.27}, "in_equilibrium_with": ["the phases into which the crystal would decompose, in its place", "solid GeO₂ from the Materials Project", "solid PdO₂ (structure by analogy)", "solid Pd₂O₃ from OQMD", "solid PdGeF₆ from Alexandria"]}, "unpaired_electrons": {"+1": 0, "0": 1}, "capture_of_a_carrier": {"charge_before": 0, "captures": "hole", "zero_phonon_line_eV": 2.03, "relaxation_energy_eV": 0.81, "mean_phonon_energy_meV": 49, "huang_rhys_factor": 16.5, "classical_barrier_to_nonradiative_capture_eV": 0.46, "emission_peak_if_radiative_eV": 1.22, "emission_width_at_300_K_eV": 0.54}}, "structure": {"cell": {"a": 8.943, "b": 2.937, "c": 5.132, "beta": 101}, "sites": [["Pd", "2a", 0, 0, 0], ["Ge", "2d", 0, 0.5, 0.5], ["O", "4i", 0.1097, 0, 0.3792], ["O", "4i", 0.3891, 0, 0.1441]], "relaxed_in": "r²SCAN+rVV10", "starting_structure": "a calculated one from the Alexandria database"}, "ground_state": {"method": "r²SCAN+rVV10", "program": "our DFT code", "energy_above_hull_meV_per_atom": 95, "magnetic_order": "none"}, "notes_on_the_results": {"notes": ["Aligned by the mean electrostatic potential, HSE06's valence-band top lies 0.95 eV below r²SCAN+rVV10's, and its conduction-band bottom 0.36 eV above r²SCAN+rVV10's, whose gap is 1.79 eV with the supercell's settings. Unless it is said below, a deep level stays put while those edges move, so its depth changes by that edge's shift.", "No negative state was found to be stable in the gap (though the crossing (0/−1) lies only 0.07 eV inside the conduction band).", "At a charge of +1, it has 1 Pd at 2.06 Å and 2 Ge at 2.13 Å, where O had 2 Ge at 1.93 Å and 1 Pd at 2.01 Å. At a charge of 0, with one unpaired electron and 59% of the atoms' spin on one Pd, it has 2 Ge at 2.04 Å, 1 Pd at 2.31 Å and 1 O at 2.48 Å, where O had 2 Ge at 1.93 Å, 1 Pd at 2.01 Å and 1 O at 2.51 Å, and lies 0.3 Å off the site.", "By these energies the crystal can't form from O₂ at 1000 K and 1 bar (−1.10 eV for O), so, of the growths that its competing phases allow, the one that needs the least of that gas is taken, whether or not it is the best. These energies put the crystal 95 meV per atom above its competing phases of other formulas, so it is taken as level with them, which narrows the chemical potentials' range or fixes them.", "At a charge of 0 the defect can capture a hole from the valence-band top, which frees 2.03 eV. The atoms then move, by 1.7 amu^½ Å in mass-weighted distance, and give 0.81 eV to phonons, so the emission peaks at 1.22 eV. Of that relaxation, 0.14 eV is the correction for the cell's size, mostly for the ions' polarisation beyond it. The motion and its forces are only those within the cell. By the forces that set off that motion, the phonons' mean energy is 49 meV, and so the Huang–Rhys factor is 17. That makes the band 0.47 eV wide at half its height in the cold, and 0.54 eV at 300 K. The two states' parabolas cross 0.46 eV up, which is the classical barrier to capture without light. Any error in HSE06's gap passes into these energies. Stiff modes rule the phonons' mean energy, so the Huang–Rhys factor is a lower bound. In our tests in GaN, this method's emission peaks were 0.15 to 0.9 eV too low.", "With the Fermi level less than 1.20 eV above the valence-band top its energy is below zero, so it would form until it had pushed the Fermi level back. No growth is in equilibrium with so unstable a crystal. Its own atoms' chemical potentials are on average 0.09 eV higher than those that are used, and one element's may be many times that, which would shift the formation energies, but not the levels."], "on_the_method": {"known_error": "Twenty donors' levels were 0.15 eV from measured ones on average, but the seven deeper than 0.1 eV were 0.4 off and the worst 1.4; formation energies were 0.5 eV off for Schottky and Frenkel pairs, nearly all in halides, and a like calculation of neutral oxygen vacancies was 0.8 eV off."}}, "run_times": {"this_property": ["Our DFT code, r²SCAN single point, 2 runs (6 atoms): 5 s (128 k-points) and 9 s (648 k-points) on 4 vCPUs (AMD EPYC).", "Our DFT code, r²SCAN single point with band energies, 3 runs (6 atoms, 128 k-points): from 6 s (bands at 45 k-points) to 8 s (bands at 235 k-points) on 4 vCPUs (AMD EPYC), summing to 20 s.", "Our DFT code, HSE06 single point with band energies (6 atoms, 128 k-points, bands at 4 k-points): 43 s on 16 vCPUs (AMD EPYC).", "Our DFT code, r²SCAN single point with band energies (6 atoms, 288 k-points, bands at 4 k-points): 7 s on 4 vCPUs (AMD EPYC).", "Our DFT code, r²SCAN DFPT Γ-point phonons, permittivity and Born charges with their ground state (6 atoms, 240 k-points, further k-points of its own for the field's response): 17 s on 16 vCPUs (AMD EPYC).", "pydefect, finite-size charge corrections, 13 runs: 2 to 4 s each on 4 vCPUs, summing to 33 s.", "Its runs, timed or not, include those on the perfect crystal, and any on an element, but not those behind its hull of competing phases."]}}